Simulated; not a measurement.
{"formula": "Co3CrO8", "space_group": "C2/m", "property": "a calculation that gave no result", "of": {"calculation": "magnetocrystalline anisotropy", "settings": {"functional": "r2SCAN", "self-consistent": false}}, "method": {"name": "magnetocrystalline anisotropy, for the crystal as relaxed in r²SCAN+U+rVV10 (U = 2.3 eV on Co and 1 eV on Cr)", "program": "dft"}, "notes": ["The remaining notes are on the crystal's structure and ground state.", "In our tests on oxides, the gap in r²SCAN with a U missed measured ones by 0.5 eV on average, and was about as often too wide as too narrow.", "r²SCAN+U+rVV10 can choose the wrong magnetic order, or give one to a crystal that really has none.", "With a U, an order of the d orbitals can distort a crystal far more than it really does."], "caution": "The crystal's structure or ground state is in some doubt; see the notes after the results.", "structure": {"cell": {"a": 9.405, "b": 5.593, "c": 5.449, "beta": 122.42}, "sites": [["Co", "2a", 0, 0, 0], ["Co", "4f", 0.25, 0.25, 0.5], ["Cr", "2b", 0, 0.5, 0], ["O", "4i", 0.2352, 0, 0.2563], ["O", "4i", 0.2586, 0, 0.7323], ["O", "8j", 0.0153, 0.2477, 0.2436]], "relaxed_in": "r²SCAN+U+rVV10 (U = 2.3 eV on Co and 1 eV on Cr)", "starting_structure": "a calculated one from the Alexandria database"}, "ground_state": {"method": "r²SCAN+U+rVV10", "program": "dft", "energy_above_hull_meV_per_atom": 237, "magnetic_order": "ferrimagnetic", "kind_of_order_is_decided_in_this_method": false}, "notes_on_the_results": {"notes": ["The anisotropy is not settled, since the spins' response to spin–orbit coupling comes out unstable. An unstable response may be the method's fault, or the calculated collinear order may be no minimum.", "The remaining notes are on the crystal's structure and ground state.", "The crystal's relaxation began in space group R-3m with 12 atoms in the primitive cell, and didn't keep that symmetry.", "Another structure of this formula, one from the Materials Project in space group P6_3mc, lies 46 meV per atom below the crystal.", "The magnetic order is undecided, since the lowest states are too close to rank with confidence.", "The gap depends on the order: in r²SCAN+U+rVV10 and on the same k-points, another state, with opposed spins and no net moment, has a gap that is 0.06 eV wider."]}, "run_times": {"this_calculation": ["r²SCAN single point with force-theorem magnetic anisotropy, stopped by an error, 3 runs (12 atoms, 5×5×5 k-mesh, spin-polarised): 57 s to 2.3 min each on 16 vCPUs, summing to 5.1 min."]}}